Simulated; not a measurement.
{"kind": "a ferroelectric domain wall's energy and its barrier to moving", "material": "ZrO₂", "phase": "the polar orthorhombic phase (Pca2₁), with its long axis a, its polar and spacer layers of oxygen stacked along b, and its polar axis c. Its non-polar parent is taken as the cubic fluorite", "condition": "a bulk crystal strained across its polar axis, by +1.5% along a and 0% along b, with c relaxed, as in a film", "wall": "180° wall on (010), with the tetragonal pattern reversed and the polar layers shifted by half a cell", "domains": "B is A under the operation (−a,−b,−c) about a cation's site of the cubic fluorite. The tetragonal pattern is the oxygen columns' alternating shift along a.", "route": "As the wall moves, each oxygen stays within its own tetrahedron of cations.", "method": "Plane-wave PAW DFT at 0 K, with no applied field and no zero-point energy, in our DFT code, whose builds are named with the runs below. The main method is r²SCAN+rVV10, on whose forces the structures were relaxed. The periodic cell has 132 sites and two walls, and is 56 Å long. Its first two vectors are the single domain's, and its third was free, under that domain's own stress, so that the energies are enthalpies. The two domains were joined at a plane and relaxed. After a first, narrower search, the learned potential PET-MAD relaxed 180 shaken or shifted copies of one wall, in 2 rounds that each began from the lowest form so far. DFT relaxed 2 forms, that of the first search included, each with the second wall made an image of the first, and the wall's energy is half of the cell's excess. A form was barred if it changed the middle of a domain, moved the wall, left over 11.5 Å with no polar row, had a monoclinic layer or reversed the polarisation more than once. The step is a climbing elastic band of 17 images, on which one wall moves by 5.06 Å to its next like place, everywhere at once. PET-MAD relaxed 12 starting paths, and DFT 2 of them, with steps that the potential proposed. For those starts and steps, a rough term for long-range electric fields was added to the potential. r²SCAN and PBEsol each relaxed the main method's form again, on its own relaxed crystal's lattice, and its band too if that form lasted. The values in LDA and HSE06 are single points on the main method's structures, stretched to each one's own lattice, which tend to agree better than separate relaxations would. Our DFT code's energies are on a 4×4×1 k-mesh through Γ, where the relaxations had it shifted, at a cutoff of 540 eV (510 in HSE06). Its search for lower electronic states was on for each of those points, which were closed shells, without spin. A real wall moves far more easily, by small nuclei and with the help of heat.", "numerical_checks": "In a few early wurtzites and PbTiO₃, VASP's wall energies and barriers on the same structures lay within 3% of these. In 19 walls a search three times as wide changed no energy by over 0.1%, and lowered no barrier by over 3.4 mJ/m² (7%). In short cells of 17 wurtzites and PbTiO₃ the RPA's wall energies lay 3 to 14% over r²SCAN's, and its barriers within 9%. In AgI, CuI and CuBr its energies were 25 to 290% higher, and its barriers up to 41%. In nine fluorites its energies lay within 3%, but for the Pbca wall's, which were about 10 mJ/m² (35 to 71%) lower, and its barriers were up to 54% higher. In longer cells GaN's values moved by under 1%, and the energy and barrier of PbTiO₃'s 90° wall by 1.5 and 11%.", "series": ["The 180° wall on (010), with the tetragonal pattern reversed and the polar layers shifted by half a cell, moving so that each oxygen stays within its own tetrahedron of cations, in bulk ZrO₂ that is strained across its polar axis, changing the strain along a"], "lab_check": "No measured wall energy, barrier or binding energy was found for HfO₂ or ZrO₂, so these values are unchecked. Of the first twelve 180° walls calculated in Hf₀.₅Zr₀.₅O₂, the main method's lowest is the one that is locally Pbca, which is the one that has been imaged (PMC8814215). That is a weak test, since earlier calculations agree. A preprint's line scans find more La at two of HfO₂'s walls than in the domains (arXiv:2603.15041), and our mark, set beforehand, was that La paired with a vacancy binds by over 0.05 eV at more than half of the walls. It does so at four of the six that were calculated, one of them by only 0.07 eV, and the other two give no binding, since the vacancy hops. That too is weak, as it tests only a sign, and our rule for telling a hop was settled after those runs.", "doubts": ["A step of this wall has several routes, often within about a tenth of each other, which the methods rank differently. All follow the main method's here, so another's own barrier can be lower, the LDA's perhaps by a third.", "Some of these results are doubtful; see the notes after them."], "barrier_to_one_step_mJ_per_m2": {"r²SCAN+rVV10": 394.7, "r²SCAN": 369.0, "PBEsol": 375.4, "LDA": 432.5, "HSE06": 354.9}, "frame": "The wall lies in the xy plane, with the domain A above it and B below, and a step moves it upwards, so that B grows. From the non-polar parent, A's cations are shifted against its anions towards +x, and B's towards −x, and at a 90° wall both towards +z as well. A row is a line of atoms along x.", "in_r²SCAN+rVV10": {"single_domain": {"lattice_Å": {"a": 5.35, "b": 5.06, "c": 5.062}, "tensile_stress_GPa": {"a": 4.9, "b": 1.5, "c": 0.0}, "change_of_polarisation_as_the_wall_passes_by_Berry_phases_µC_per_cm2": 101.4}, "expansion_across_the_wall_pm": 5, "offset_of_A's_cation_lattice_from_B's_along_x_and_y_pm": [-11, 0], "form": "The wall has split in two. The polarisation reverses across one spacer layer, as in the antipolar phase (Pbca), and the extra layer lies within one domain, between polar layers of the same sign.", "rows_across_the_wall": {"columns": "element, height above the wall (Å), shift along x (Å) from the middle of its four cations in the cubic parent", "rows": ["O -6.6 -0.001", "O -6.6 -0.001", "O -4.1 0.603", "O -4.1 0.616", "O -1.6 0.015", "O -1.6 -0.018", "O 1.0 -0.570", "O 1.0 -0.526", "O 3.5 -0.002", "O 3.5 -0.071", "O 6.0 -0.133", "O 6.0 -0.015", "O 8.6 -0.443", "O 8.6 -0.482"]}, "bonds_and_charges": {"about": "An ion's neighbours are the counter-ions within 1.27 times the mean of its three shortest bonds.", "in_a_domain": {"Zr": {"ions_by_number_of_neighbours": {"7": 4}, "shortest_mean_longest_bond_Å": [2.036, 2.168, 2.286], "least_and_most_Bader_charge": [2.69, 2.69]}, "O": {"least_and_most_Bader_charge": [-1.35, -1.34]}}, "within_2.9_Å_of_the_wall": {"Zr": {"ions_by_number_of_neighbours": {"7": 6}, "shortest_mean_longest_bond_Å": [2.024, 2.17, 2.375], "least_and_most_Bader_charge": [2.69, 2.69]}, "O": {"least_and_most_Bader_charge": [-1.36, -1.33]}}, "the_same_at_the_top_of_the_step": {"O": {"least_and_most_Bader_charge": [-1.37, -1.32]}, "Zr": {"ions_by_number_of_neighbours": {"6": 2, "7": 2}, "shortest_mean_longest_bond_Å": [2.008, 2.153, 2.405], "least_and_most_Bader_charge": [2.68, 2.7]}}}, "step": {"wall's_area_in_the_cell_Å2": 27.1, "images'_energies_meV": [0, 129, 205, 310, 235, 522, 667, 589, 561, 563, 664, 574, 432, 316, 235, 200, 186, 81, -2], "share_of_the_step's_dipole_by_formal_charges": [0.0, -0.06, -0.14, -0.07, 0.0, 0.01, 0.12, 0.26, 0.43, 0.5, 0.75, 0.83, 0.88, 0.89, 0.87, 0.87, 0.92, 0.97, 1.0], "furthest_move": "O, by 1.76 Å", "order": "The cell's 2 moving rows go together."}}, "in_r²SCAN": {"lattice_Å": {"a": 5.365, "b": 5.072, "c": 5.079}, "tensile_stress_GPa": {"a": 4.5, "b": 1.4, "c": 0.0}, "change_of_polarisation_as_the_wall_passes_by_Berry_phases_µC_per_cm2": 95.9}, "in_PBEsol": {"lattice_Å": {"a": 5.335, "b": 5.05, "c": 5.048}, "tensile_stress_GPa": {"a": 4.7, "b": 1.5, "c": 0.0}, "change_of_polarisation_as_the_wall_passes_by_Berry_phases_µC_per_cm2": 103.1}, "band_edges": {"about": "On the k-mesh, with the potentials lined up in the middles of the domains.", "r²SCAN+rVV10": {"gap_of_a_single_domain_eV": 4.379, "gap_of_the_cell_with_walls_eV": 4.235, "shifts_of_its_valence_and_conduction_edges_eV": [0.08, -0.06]}, "HSE06": {"gap_of_a_single_domain_eV": 5.499, "gap_of_the_cell_with_walls_eV": 5.344, "shifts_of_its_valence_and_conduction_edges_eV": [0.09, -0.07]}}, "structure_in_r²SCAN+rVV10": {"about": "The atoms within 5.5 Å of the plane where the domains were joined, in Å.", "cell": [[5.062, 0.0, 0.0], [0.0, 5.35, 0.0], [0.002, 0.002, 55.763]], "atoms": ["Zr 0.067 -0.175 -5.172", "Zr 2.598 2.846 -5.173", "O 1.921 1.984 -3.446", "O 4.452 0.686 -3.446", "O 1.934 4.658 -4.198", "O 4.465 3.363 -4.198", "Zr 0.037 2.494 -2.468", "Zr 2.568 0.176 -2.468", "O 1.305 1.282 -1.092", "O 3.836 1.390 -1.092", "O 1.272 4.075 -1.511", "O 3.803 3.946 -1.511", "Zr 0.013 -0.171 -0.135", "Zr 2.544 2.842 -0.135", "O 0.664 0.718 1.564", "O 3.195 1.954 1.564", "O 0.708 3.402 0.882", "O 3.239 4.620 0.882", "Zr -0.077 2.545 2.557", "Zr 2.455 0.127 2.557", "O 1.240 1.580 3.878", "O 3.771 1.092 3.878", "O 1.171 4.236 3.663", "O 3.702 3.786 3.663", "Zr 0.030 -0.021 5.035", "Zr 2.560 2.694 5.035"]}, "notes_on_the_results": {"doubts": ["In PBEsol: Even after images were added, an atom moves by over 0.45 Å between two on the band's upper part, so a hump could lie between them."]}, "run_times": ["r²SCAN+rVV10 relaxation of the unit cell in our DFT code, with starts or steps proposed by the learned potential PET-MAD, and its Berry phases, 2 runs (12 atoms): 42 to 151 s each on 8 vCPUs (AMD EPYC, Intel Xeon).", "r²SCAN+rVV10 relaxations and elastic bands of a clean wall in our DFT code, with starts or steps proposed by the learned potential PET-MAD and a rough term for long-range fields (132 atoms): 11,651 s on 16 vCPUs (Intel Xeon).", "search for a wall's forms by the learned potential PET-MAD, with a rough term for long-range fields, 2 runs (132 atoms): 490 to 752 s each on 16 vCPUs (AMD EPYC, Intel Xeon).", "r²SCAN+rVV10 relaxation of a clean wall in our DFT code, with starts or steps proposed by the learned potential PET-MAD, 3 runs (132 atoms): 247 to 693 s each on 16 vCPUs (AMD EPYC, Intel Xeon).", "search for a wall's paths by the learned potential PET-MAD, with a rough term for long-range fields (132 atoms): 1,939 s on 16 vCPUs (AMD EPYC).", "r²SCAN+rVV10 elastic band of a clean wall in our DFT code, with starts or steps proposed by the learned potential PET-MAD and a rough term for long-range fields, 4 runs (132 atoms): 2,401 to 7,415 s each on 16 vCPUs (AMD EPYC 9755, Intel Xeon 6975P-C).", "r²SCAN+rVV10 single points in our DFT code, with a search for lower electronic states (132 atoms): 1,383 s on 16 vCPUs (AMD EPYC 9755).", "LDA relaxation of the unit cell in our DFT code, with starts or steps proposed by the learned potential PET-MAD, and its Berry phases, 2 runs (12 atoms): 42 to 64 s each on 8 vCPUs (AMD EPYC, Intel Xeon).", "LDA single points in our DFT code, with a search for lower electronic states (132 atoms): 268 s on 16 vCPUs (AMD EPYC 9755).", "HSE06 relaxation of the unit cell in our DFT code, with starts or steps proposed by the learned potential PET-MAD, 2 runs (12 atoms): 51 to 74 s each on 8 vCPUs (AMD EPYC, Intel Xeon).", "HSE06 single points in our DFT code, with a search for lower electronic states (132 atoms): 109 s on one H100.", "r²SCAN relaxation of the unit cell in our DFT code, with starts or steps proposed by the learned potential PET-MAD, and its Berry phases, 2 runs (12 atoms): 49 to 148 s each on 8 vCPUs (AMD EPYC, Intel Xeon).", "r²SCAN relaxations and elastic bands of a clean wall in our DFT code, with starts or steps proposed by the learned potential PET-MAD and a rough term for long-range fields (132 atoms): 13,857 s on 16 vCPUs (Intel Xeon).", "r²SCAN relaxation of a clean wall in our DFT code, with starts or steps proposed by the learned potential PET-MAD, 2 runs (132 atoms): 250 to 327 s each on 16 vCPUs (AMD EPYC 9755).", "r²SCAN elastic band of a clean wall in our DFT code, with starts or steps proposed by the learned potential PET-MAD and a rough term for long-range fields, 3 runs (132 atoms): 4,310 to 6,683 s each on 16 vCPUs (AMD EPYC 9755, Intel Xeon).", "r²SCAN single points in our DFT code, with a search for lower electronic states (132 atoms): 1,157 s on 16 vCPUs (AMD EPYC 9755).", "PBEsol relaxation of the unit cell in our DFT code, with starts or steps proposed by the learned potential PET-MAD, and its Berry phases, 2 runs (12 atoms): 51 to 102 s each on 8 vCPUs (AMD EPYC, Intel Xeon).", "PBEsol relaxations and elastic bands of a clean wall in our DFT code, with starts or steps proposed by the learned potential PET-MAD and a rough term for long-range fields (132 atoms): 25,653 s on 16 vCPUs (Intel Xeon).", "PBEsol relaxation of a clean wall in our DFT code, with starts or steps proposed by the learned potential PET-MAD, 2 runs (132 atoms): 152 to 244 s each on 16 vCPUs (AMD EPYC 9755).", "PBEsol elastic band of a clean wall in our DFT code, with starts or steps proposed by the learned potential PET-MAD and a rough term for long-range fields, 4 runs (132 atoms): 1,095 to 3,562 s each on 16 vCPUs (AMD EPYC, AMD EPYC 9755).", "PBEsol single points in our DFT code, with a search for lower electronic states (132 atoms): 221 s on 16 vCPUs (Intel Xeon 6975P-C)."]}